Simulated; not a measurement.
{"formula": "NaFe2Br8", "space_group": "P-1", "property": "band gap", "method": {"name": "HSE06, without phonons or spin–orbit coupling", "program": "dft", "known_error": "In our tests on 44 magnetic insulators of 3d metals, HSE06 missed the measured gap, mostly an edge of absorption, by 0.7 eV on average, and was usually too wide."}, "notes": ["Those differ slightly, which adds to the error of any difference between the runs, and can by itself fail a check.", "Whether the gap is direct is judged in the zone of the magnetic cell, which is twice as large as the crystal's primitive cell and folds its bands.", "The remaining notes are on the crystal's structure and ground state.", "r²SCAN+U+rVV10 can choose the wrong magnetic order, or give one to a crystal that really has none."], "structure": {"cell": {"a": 6.597, "b": 6.627, "c": 8.185, "alpha": 91.63, "beta": 96.61, "gamma": 100.98}, "sites": [["Na", "1a", 0, 0, 0], ["Fe", "2i", 0.3473, 0.8247, 0.7269], ["Br", "2i", 0.1654, 0.6629, 0.472], ["Br", "2i", 0.2252, 0.6545, 0.9519], ["Br", "2i", 0.2844, 0.1582, 0.7519], ["Br", "2i", 0.3002, 0.1736, 0.2862]], "relaxed_in": "r²SCAN+U+rVV10 (U = 2.5 eV on Fe)", "starting_structure": "a calculated one from the Alexandria database"}, "values": {"band_gap_eV": 1.49, "gap_type": "indirect, but nearly direct", "least_direct_gap_eV": 1.51, "sizes_of_the_largest_moments_within_atomic_spheres_μB": {"Fe": 3.89, "Br": 0.19}}, "ground_state": {"method": "r²SCAN+U+rVV10", "program": "dft", "energy_above_hull_meV_per_atom": 88, "band_gap_eV": 0.76, "magnetic_order": "antiferromagnetic"}, "notes_on_the_results": {"notes": ["The remaining notes are on the crystal's structure and ground state.", "The crystal's relaxation began in space group C2/m with 11 atoms in the primitive cell, and didn't keep that symmetry."]}, "run_times": {"this_property": ["HSE06 single point with band energies (22 atoms, 12 k-points, bands at 7 k-points, spin-polarised): 2.3 min on 32 vCPUs (Intel Xeon).", "PBEsol+U single point (22 atoms, 8 k-points, spin-polarised): 13 s on 4 vCPUs (Intel Xeon).", "PBEsol+U single point (22 atoms, 8 k-points, spin-polarised): 11 s on 16 vCPUs (Intel Xeon).", "PBEsol+U search for the lowest filling of the orbitals (22 atoms, 8 k-points, spin-polarised, light settings): 29 s on 4 vCPUs (Intel Xeon).", "HSE06 single point with band energies (22 atoms, 12 k-points, bands at 7 k-points, spin-polarised): 14 min on 32 vCPUs (Intel Xeon).", "Together these used 8.9 vCPU-hours."]}}